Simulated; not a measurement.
{"formula": "Pd4BiSb", "space_group": "C2/m", "property": "electric field gradients and quadrupole couplings", "method": {"name": "r²SCAN", "program": "our DFT code", "known_error": "In our tests on 74 crystals, 83 quadrupole couplings of various elements lay typically 10% from the measured ones, and within 25% four times in five, though small ones can be far off."}, "notes": ["The gradients are for atoms at rest. Vzz is the tensor's principal value of largest size. A coupling is the size of eQVzz/h, for the isotope's tabulated quadrupole moment Q (Stone, IAEA, INDC(NDS)-0833, 2021, and for Bi arXiv:2503.19488). A site's number counts its element's sites in the structure's order. The gradients are calculated with harder PAW data than usual, which can change the gradients at elements other than Bi by about a tenth.", "Spin–orbit coupling is left out, which can move the gradients at and beside Bi and Sb. In our tests it moved some heavy elements' by next to nothing, and Bi's in Bi₂Se₃ by over half."], "caution": "Some of these results are doubtful; see the notes after them.", "values": {"sites": {"Pd1": {"Vzz_1e21_V_per_m2": -2.03, "asymmetry": 0.36, "isotope": "105Pd", "quadrupole_coupling_size_MHz": 32.5, "highest_NQR_line_MHz": 9.51}, "Pd2": {"Vzz_1e21_V_per_m2": -2.36, "asymmetry": 0.22, "isotope": "105Pd", "quadrupole_coupling_size_MHz": 37.7, "highest_NQR_line_MHz": 11.2}, "Bi": {"Vzz_1e21_V_per_m2": -41.5, "asymmetry": 0.35, "Vzz_axis": "towards a neighbouring Pd", "isotope": "209Bi", "quadrupole_coupling_size_MHz": 423, "highest_NQR_line_MHz": 69.9}, "Sb": {"Vzz_1e21_V_per_m2": -7.94, "asymmetry": 0.01, "isotope": "121Sb", "quadrupole_coupling_size_MHz": 104, "highest_NQR_line_MHz": 31.3}}}, "structure": {"cell": {"a": 9.127, "b": 3.622, "c": 7.021, "beta": 111.92}, "sites": [["Pd", "4i", 0.3267, 0, 0.1795], ["Pd", "4i", 0.3383, 0, 0.651], ["Bi", "2a", 0, 0, 0], ["Sb", "2c", 0, 0, 0.5]], "relaxed_in": "r²SCAN", "starting_structure": "a calculated one from the Alexandria database"}, "ground_state": {"method": "r²SCAN", "program": "our DFT code", "energy_above_hull_meV_per_atom": 81, "magnetic_order": "none"}, "notes_on_the_results": {"notes": ["By Löwdin's projections, Bi's p orbital along the axis of Vzz holds 1.15 electrons, and the two across it 0.98 each on average. These counts move charge from anions to cations, so they compare only between sites with like neighbours, and to about 0.03 electron. In our tests an imbalance of under 0.2 electron followed the gradient poorly.", "The gradient at Pd1 and Pd2 is what is left of large parts that cancel. In our repeats of gradients over 0.3 × 10²¹ V/m² that passed our other checks, our DFT code's and VASP's sizes differed by over a quarter at 3 of 36 sites of Pd and 12 of 55 of Pt.", "At Pd1, Pd2 and Sb, a coarser mesh of k-points may change the gradient by up to a quarter, or by 0.04 × 10²¹ V/m² where it is small."]}, "run_times": {"this_property": ["Our DFT code, r²SCAN single point with electric field gradients, 2 runs (6 atoms, 800 eV cutoff): 45 s (1,728 k-points) and 97 s (3,840 k-points) on 16 vCPUs (Intel Xeon).", "Our DFT code, r²SCAN single point (6 atoms, 945 k-points): 24 s on 4 vCPUs (AMD EPYC).", "Together these used 39 vCPU-minutes."]}}